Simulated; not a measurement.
{"formula": "K3IrF6", "space_group": "P2_1/c", "property": "relaxed structure and formation energy", "method": {"name": "r²SCAN", "program": "our DFT code", "known_error": "On oxides and halides in our tests, it missed measured formation enthalpies by 0.07 eV per atom and volumes by 1% on average. Its competing phases and elements may have used any of our builds. Put on one zero, their energies agreed within 0.13 meV per atom in nine of ten, but about one magnetic run in fifty ended in another state."}, "notes": ["A learned potential took the relaxation's first steps, and DFT finished it. No distortion of lower symmetry was looked for, except any that an order of spins or orbitals brings, so the crystal may be unstable against one.", "The values with spin–orbit coupling rest on a further run, with no atom moved. All the others leave it out. In our tests on six compounds, our DFT code and VASP differed by 0.01 eV per atom on average in the coupling's effect on the formation energy.", "The hull is built from a list of measured and predicted phases of these elements, in the same method. Most of those were relaxed by a learned potential and then loosely by DFT, which in a few left the potential's cell as it was.", "In our tests the cohesive energies of 22 transition metals missed by 0.4 eV per atom on average, and a compound carries its elements' errors in proportion.", "A label such as K1 counts that element's sites, in the structure's order.", "The formation energy is relative to bcc K, fcc Ir and F₂ molecules.", "In our tests on compounds of Rh, Ir, Pd, Pt or Au with oxygen or a halogen, the gap in r²SCAN was typically 30 to 50% narrower than HSE06's, which may itself be too wide.", "With spin–orbit coupling a gap in r²SCAN is usually too narrow, so it needn't be nearer the real one than the gap without."], "structure": {"cell": {"a": 6.076, "b": 6.374, "c": 10.565, "beta": 124.47}, "sites": [["K", "2a", 0, 0, 0], ["K", "4e", 0.2692, 0.0597, 0.7503], ["Ir", "2d", 0.5, 0, 0.5], ["F", "4e", 0.1816, 0.0397, 0.2819], ["F", "4e", 0.277, 0.6759, 0.046], ["F", "4e", 0.3935, 0.2356, 0.0586]], "relaxed_in": "r²SCAN", "before_relaxation": {"source": "a calculated one from the Alexandria database", "space_group": "P2_1/c", "cell": {"a": 6.218, "b": 6.434, "c": 10.755, "beta": 124.53}, "sites": [["K", "2a", 0, 0, 0], ["K", "4e", 0.268, 0.0552, 0.7511], ["Ir", "2d", 0.5, 0, 0.5], ["F", "4e", 0.1822, 0.0394, 0.2834], ["F", "4e", 0.2835, 0.6778, 0.0484], ["F", "4e", 0.3917, 0.2371, 0.0587]]}}, "values": {"formation_energy_eV_per_atom": -2.515, "energy_above_hull_meV_per_atom": 13, "cohesive_energy_eV_per_atom": 4.01, "band_gap_eV": 3.13, "gap_is_direct": false, "least_direct_gap_eV": 3.15, "density_g_per_cm3": 4.17, "volume_Å3_per_atom": 16.87, "magnetic_order": "none", "formation_energy_with_spin_orbit_eV_per_atom": -2.527, "band_gap_with_spin_orbit_eV": 2.8, "least_direct_gap_with_spin_orbit_eV": 2.81, "dimensions_of_bonding": 3, "is_polar": false, "nearest_neighbours_Å": {"Ir–F": 2.02, "K–F": 2.53}, "neighbours": {"K1": "6 F (2 at 2.53, 2 at 2.54 and 2 at 2.58 Å) [KF₆ octahedron, angles 86 to 94°]", "K2": "8 F at 2.64 to 3.11 Å [1 more F at 3.60 Å]", "Ir": "6 F at 2.02 Å [IrF₆ octahedron]", "F1": "1 Ir at 2.02 Å and 3 K (1 at 2.54, 1 at 2.64 and 1 at 2.67 Å)", "F2": "1 Ir at 2.02 Å and 4 K at 2.53 to 3.10 Å", "F3": "1 Ir at 2.02 Å and 4 K at 2.58 to 3.11 Å"}, "shortest_distances_of_other_pairs_Å": {"K–Ir": 3.55, "K–K": 3.56}, "lowest_mixture_of_other_formulas": [{"formula": "K2IrF6", "space_group": "P-3m1", "share_of_atoms": 0.675, "formation_energy_eV_per_atom": -2.426, "structure_is_from": "the Materials Project"}, {"formula": "KF", "space_group": "Fm-3m", "share_of_atoms": 0.3, "formation_energy_eV_per_atom": -2.929, "structure_is_from": "the Materials Project"}, {"formula": "Ir", "share_of_atoms": 0.025}], "energy_above_that_mixture_meV_per_atom": 1}, "notes_on_the_results": {"notes": ["The crystal lies 13 meV per atom above another structure of this formula, one built by analogy with a form of K₃IrCl₆, in space group P2_1/c too but with its atoms arranged differently. That structure has a formation energy of −2.529 eV per atom and 16.0 Å³ per atom, and is listed with 40 atoms in its primitive cell. On its own mesh of k-points, that structure's gap is 3.0 eV in r²SCAN.", "The relaxed crystal is itself among the listed phases, one from Alexandria.", "No moments survive from a start with parallel spins.", "The band gap is indirect, from the zone-boundary point k = (0.5, 0, 0) to the zone-boundary point k = (0.5, 0.5, −0.5). The least direct gap lies at the zone-boundary point k = (0.5, 0.5, −0.5). Here k is in the reciprocal axes of the conventional cell."]}, "run_times": {"relaxation_and_ground_state": ["The learned potential PET-MAD, first guess at the structure, which DFT may not use (20 atoms): 11 s on 4 vCPUs (Intel Xeon).", "Our DFT code, r²SCAN single point, 2 runs (20 atoms): 14 s (24 k-points) and 33 s (36 k-points, spin-polarised) on 4 vCPUs (Intel Xeon).", "Our DFT code, r²SCAN single point (20 atoms, 120 k-points): 8 s on 16 vCPUs (AMD EPYC).", "Our DFT code, r²SCAN relaxation (20 atoms, 36 k-points, 6 steps): 6 s on 16 vCPUs (AMD EPYC).", "Our DFT code, r²SCAN single point with band energies, 2 runs (20 atoms, 36 k-points): 10 s (bands at 27 k-points) and 14 s (bands at 78 k-points) on 16 vCPUs.", "Our DFT code, r²SCAN+SOC single point with band energies, 2 runs (20 atoms, 24 k-points): 10 s (bands at 11 k-points) and 13 s (with a search for the band edges over many further k-points) on 16 vCPUs (AMD EPYC).", "Together these used 20 vCPU-minutes."]}}